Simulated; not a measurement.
{"formula": "AlSbO4", "space_group": "I4_1md", "property": "phonon spectrum", "method": {"name": "harmonic phonons by finite displacements in r²SCAN", "program": "The DFT code for the forces and phonopy 4.13 for the interpolation, with our own scripts for the force constants and sums", "known_error": "In our tests of r²SCAN on insulators without moments, the highest optical frequency at Γ, without any longitudinal shift, was typically 1.3% from the measured one (91 crystals) and the entropy at 298 K 1.2% (62), with nine in ten within about 6 and 4%, but one soft polar mode was 30% too low."}, "notes": ["The force constants are from frozen waves at 4 distinct wavevectors, on a superlattice that is at least 10 Å across.", "The LO–TO splitting is from Born charges and ε∞ found by perturbation theory with r²SCAN.", "The optical frequencies at Γ are without the shift of the longitudinal modes.", "The sums over the modes are given whether or not the crystal survives to each temperature, and leave out anharmonicity and thermal expansion.", "An instability between the calculated wavevectors could be missed, as could a weak one to a uniform strain.", "The Debye temperature is that of a Debye spectrum with the same mean frequency, and can lie far from the usual one, which rests on the sound waves.", "The dispersion's lines are in the reciprocal axes of the conventional cell, and run from Γ up to the wave that doubles the primitive cell. A point with * is interpolated, which is least sure for the lowest branches, and can make a real mode imaginary. At ζ = 0 the longitudinal modes have their shift for that direction.", "Wavevectors q are in the reciprocal axes of the conventional cell.", "The values leave out spin–orbit coupling.", "The remaining notes are on the crystal's structure and ground state.", "The gap in r²SCAN is typically 20 to 30% too narrow, by our tests."], "values": {"has_imaginary_modes": false, "highest_frequency_cm-1": 834, "optical_frequencies_at_gamma_cm-1": [159, 169, 169, 209, 270, 270, 309, 309, 312, 312, 361, 361, 408, 408, 449, 461, 490, 490, 499, 526, 541, 567, 592, 592, 619, 619, 620, 677, 677, 692, 754, 777, 828], "highest_longitudinal_frequency_at_gamma_cm-1": 831, "frequencies_at_zone_boundary_cm-1": {"q = (1/2, 0, 1/2)": [115, 156, 184, 191, 213, 224, 244, 246, 290, 299, 317, 321, 342, 346, 358, 390, 411, 416, 416, 456, 499, 535, 537, 558, 566, 588, 609, 622, 636, 669, 699, 721, 746, 769, 800, 828], "q = (0, 0, 1)": [116, 116, 169, 169, 222, 222, 278, 278, 315, 315, 318, 318, 331, 331, 343, 343, 449, 449, 466, 466, 505, 505, 563, 563, 581, 581, 620, 620, 655, 655, 689, 689, 746, 746, 813, 813], "q = (1/2, 1/2, 0)": [148, 148, 179, 179, 202, 202, 227, 227, 298, 298, 312, 312, 322, 322, 364, 364, 440, 440, 474, 474, 502, 502, 539, 539, 573, 573, 622, 622, 659, 659, 695, 695, 749, 749, 832, 832]}, "dispersion_cm-1": {"(ζ, 0, 0)": {"ζ = 0": [0, 0, 0, 159, 169, 172, 209, 270, 273, 309, 309, 312, 326, 361, 399, 408, 449, 461, 475, 490, 490, 499, 526, 541, 567, 592, 598, 619, 620, 636, 677, 693, 754, 777, 828, 831], "ζ = 1/2*": [82, 116, 174, 188, 194, 209, 226, 258, 266, 311, 315, 322, 327, 335, 354, 382, 444, 445, 467, 489, 498, 503, 537, 556, 571, 590, 603, 619, 634, 676, 684, 693, 745, 761, 819, 831], "ζ = 1": [116, 116, 169, 169, 222, 222, 278, 278, 315, 315, 318, 318, 331, 331, 343, 343, 449, 449, 466, 466, 505, 505, 563, 563, 581, 581, 620, 620, 655, 655, 689, 689, 746, 746, 813, 813]}, "(ζ, ζ, 0)": {"ζ = 0": [0, 0, 0, 159, 169, 172, 209, 270, 273, 309, 309, 312, 326, 361, 399, 408, 449, 461, 475, 490, 490, 499, 526, 541, 567, 592, 598, 619, 620, 636, 677, 693, 754, 777, 828, 831], "ζ = 1/4*": [85, 108, 129, 183, 185, 195, 198, 253, 263, 311, 313, 316, 325, 363, 375, 375, 442, 457, 465, 485, 499, 505, 527, 546, 556, 592, 615, 621, 640, 646, 684, 690, 749, 768, 829, 833], "ζ = 1/2": [148, 148, 179, 179, 202, 202, 227, 227, 298, 298, 312, 312, 322, 322, 364, 364, 440, 440, 474, 474, 502, 502, 539, 539, 573, 573, 622, 622, 659, 659, 695, 695, 749, 749, 832, 832]}, "(0, 0, ζ)": {"ζ = 0": [0, 0, 0, 159, 169, 169, 209, 270, 270, 309, 309, 312, 312, 361, 361, 408, 408, 449, 464, 490, 490, 499, 541, 567, 592, 592, 619, 619, 620, 677, 677, 692, 754, 757, 817, 828], "ζ = 1/2*": [114, 114, 185, 185, 215, 226, 251, 251, 261, 315, 315, 317, 317, 366, 366, 403, 416, 416, 424, 450, 527, 527, 546, 559, 559, 578, 626, 636, 636, 668, 668, 692, 759, 760, 807, 826], "ζ = 1": [116, 116, 169, 169, 222, 222, 278, 278, 315, 315, 318, 318, 331, 331, 343, 343, 449, 449, 466, 466, 505, 505, 563, 563, 581, 581, 620, 620, 655, 655, 689, 689, 746, 746, 813, 813]}}, "density_of_states": {"bin_width_cm-1": 50, "percent_of_modes": [0, 1, 4, 8, 7, 7, 12, 6, 7, 5, 7, 8, 7, 7, 4, 4, 6]}, "mean_frequency_cm-1": 452, "mean_frequency_by_element_cm-1": {"Al": 401, "Sb": 252, "O": 515}, "debye_temperature_of_the_mean_frequency_K": 867, "widest_gap_cm-1": 23, "branch_groups": [{"branches": 32, "range_cm-1": [0, 730], "kinetic_energy_percent": {"O": 63, "Sb": 18, "Al": 18}}, {"branches": 2, "range_cm-1": [737, 777], "kinetic_energy_percent": {"O": 94}}, {"branches": 2, "range_cm-1": [800, 834], "kinetic_energy_percent": {"O": 93}}], "zero_point_energy_meV_per_atom": 84.1, "vibrational_free_energy_meV_per_atom": {"50 K": 84, "100 K": 83, "200 K": 79, "298 K": 68, "600 K": 2, "1000 K": -137}, "vibrational_entropy_J_per_K_mol_atoms": {"50 K": 0.3, "100 K": 2.1, "200 K": 7.6, "298 K": 13.4, "600 K": 27.4, "1000 K": 39.2}, "isochoric_heat_capacity_J_per_K_mol_atoms": {"50 K": 1.0, "100 K": 4.6, "200 K": 12.0, "298 K": 16.8, "600 K": 22.3, "1000 K": 23.9}, "isochoric_specific_heat_at_298_K_J_per_g_K": 0.475, "mean_on_site_force_constant_N_per_m": {"Al": 286, "Sb": 629, "O": 283}, "rms_displacement_along_one_axis_at_298_K_Å": {"Al": 0.058, "Sb": 0.047, "O": 0.065}, "rms_displacement_along_one_axis_at_0_K_Å": {"Al": 0.043, "Sb": 0.027, "O": 0.05}, "rms_displacement_by_axis_at_298_K_Å": {"Al": {"c": 0.051, "perpendicular to c": 0.061}, "Sb": {"c": 0.043, "perpendicular to c": 0.049}, "O": {"c": 0.057, "perpendicular to c": 0.068}}}, "structure": {"cell": {"a": 6.418, "c": 5.952}, "sites": [["Al", "4a", 0, 0, 0], ["Sb", "4a", 0, 0, 0.4858], ["O", "8b", 0, 0.1903, 0.75], ["O", "8b", 0, 0.1986, 0.2375]], "relaxed_in": "r²SCAN", "starting_structure": "a calculated one from the Open Quantum Materials Database"}, "ground_state": {"method": "r²SCAN", "program": "dft", "energy_above_hull_meV_per_atom": 0, "magnetic_order": "none"}, "notes_on_the_results": {"notes": ["The zone's boundary is listed only where a wave doubles the cell. The softest mode there has 86% of its kinetic energy on Sb and 11% on O, and moves the atoms mostly perpendicular to c. Sb moves furthest."]}, "run_times": {"this_property": ["r²SCAN single point, 13 runs (12 atoms, 6×6×6 k-mesh): 15 to 38 s each on 4 vCPUs (AMD EPYC), summing to 7.2 min.", "r²SCAN single point, 37 runs (24 atoms, 108 k-points): 13 to 20 s each on 16 vCPUs (AMD EPYC), summing to 9.7 min.", "r²SCAN DFPT permittivity and Born charges with their ground state (12 atoms, 5×5×5 k-mesh, further k-points of its own for the field's response): 20 s on 16 vCPUs (AMD EPYC).", "phonopy, phonon spectrum and thermal properties from given force constants (12 atoms): 4 s on 4 vCPUs (AMD EPYC).", "phonopy, phonon density of states from given force constants (12 atoms): 3 s on 4 vCPUs (AMD EPYC).", "phonopy, phonon dispersion from given force constants (12 atoms): 2 s on 4 vCPUs (AMD EPYC).", "Together these used 3.2 vCPU-hours."]}}